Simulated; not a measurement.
{"formula": "CsNaPtP2", "space_group": "Cmcm", "property": "Bader charges", "method": {"name": "r²SCAN+rVV10, with Bader's analysis of the density", "program": "our DFT code", "known_error": "In our tests on over 100 crystals, our DFT code's and VASP's mean charges of an element differed by 0.01 e in the median, and by about 0.3 e at most, in perchlorates, where our DFT code's match a calculation with all the electrons."}, "notes": ["A Bader charge is not an oxidation state: in a salt it's usually smaller, and in an alloy it also counts how the atoms share the space.", "Our own script averages the atoms' charges, and gives any maximum of the density on a bond between two like atoms of a non-metal or metalloid to those atoms.", "The values leave out spin–orbit coupling."], "caution": "The crystal's structure or ground state is in some doubt; see the notes after the results.", "structure": {"cell": {"a": 6.648, "b": 12.398, "c": 6.04}, "sites": [["Cs", "4c", 0, 0.4021, 0.25], ["Na", "4c", 0, 0.7911, 0.25], ["Pt", "4a", 0, 0, 0], ["P", "8g", 0.164, 0.1222, 0.25]], "relaxed_in": "r²SCAN+rVV10", "starting_structure": "a calculated one, made by putting other elements into a structure from the Materials Project or the Crystallography Open Database and relaxing it with the learned potential PET-OMat"}, "values": {"mean_charges_e": {"Cs": 0.72, "Na": 0.84, "Pt": -0.47, "P": -0.54}, "mean_basin_volumes_Å3": {"Cs": 34.0, "Na": 10.3, "Pt": 23.9, "P": 28.1}}, "ground_state": {"method": "r²SCAN+rVV10", "program": "our DFT code", "energy_above_hull_meV_per_atom": 50, "magnetic_order": "none"}, "notes_on_the_results": {"notes": ["The remaining notes are on the crystal's structure and ground state.", "At its size, the gap in r²SCAN+rVV10 is typically 20 to 40% too narrow, by our tests, and can be under half the real one."]}, "run_times": {"this_property": ["Our DFT code, r²SCAN+rVV10 single point with Bader charges (10 atoms, 144 k-points): 22 s on 4 vCPUs (Intel Xeon)."]}}